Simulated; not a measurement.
{"formula": "Rb4K3LiBr8", "space_group": "R-3m", "property": "band gap", "method": {"name": "HSE06, without phonons or spin–orbit coupling, but for the values that name the coupling", "program": "dft"}, "notes": ["Whether the gap is direct is left open, since the calculated cell is nearly 4 copies of a smaller one, whose bands it folds together.", "The change that spin–orbit coupling makes to the gap is from HSE06 made self-consistent with it."], "structure": {"cell": {"a": 9.278, "c": 22.951}, "sites": [["Rb", "3a", 0, 0, 0], ["Rb", "9e", 0.5, 0, 0], ["K", "9d", 0.5, 0, 0.5], ["Li", "3b", 0, 0, 0.5], ["Br", "6c", 0, 0, 0.2454], ["Br", "18h", 0.1569, 0.8431, 0.5743]], "relaxed_in": "r²SCAN+rVV10", "starting_structure": "a calculated one from the Alexandria database"}, "values": {"band_gap_eV": 5.44, "gap_type": null, "least_direct_gap_eV": null, "band_gap_with_spin_orbit_eV": 5.27}, "ground_state": {"method": "r²SCAN+rVV10", "program": "dft", "energy_above_hull_meV_per_atom": 40, "band_gap_eV": 4.8, "magnetic_order": "none"}, "notes_on_the_results": {"notes": ["The remaining notes are on the crystal's structure and ground state.", "The crystal's relaxation began in space group C2/m with 16 atoms in the primitive cell, and ended within 0.03 Å of the higher symmetry of space group R-3m."], "on_the_method": {"known_error": "In our tests on ten ionic halides to which it gave 4 to 6 eV, HSE06 was 1.1 to 2.6 eV narrower than the measured band gap."}}, "run_times": {"this_property": ["HSE06 single point (16 atoms, 2×2×2 k-mesh): 12 s on 16 vCPUs (Intel Xeon).", "r²SCAN+SOC single point with band energies (16 atoms, 16 k-points, with a search for the band edges over many further k-points): 28 s on 16 vCPUs (Intel Xeon).", "HSE06 single point with band energies (16 atoms, 6 k-points, bands at 4 k-points): 24 s on 16 vCPUs (Intel Xeon).", "HSE06+SOC single point (16 atoms, 6 k-points): 28 s on 16 vCPUs (AMD EPYC).", "r²SCAN single point (16 atoms, 16 k-points): 11 s on 4 vCPUs (Intel Xeon).", "r²SCAN single point (16 atoms, 4×4×4 k-mesh): 12 s on 16 vCPUs (Intel Xeon).", "r²SCAN single point with band energies (16 atoms, 16 k-points, bands at 68 k-points): 19 s on 16 vCPUs (Intel Xeon).", "r²SCAN single point with band energies (16 atoms, 16 k-points, bands at 5 k-points): 15 s on 4 vCPUs (Intel Xeon).", "Together these used 35 vCPU-minutes."]}}